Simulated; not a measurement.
{"formula": "SiAs2", "space_group": "Pa-3", "property": "relaxed structure and ground state", "method": {"name": "revPBE", "program": "dft", "in_general": "The crystal is relaxed with density functional theory in a plane-wave PAW code, using revPBE, a GGA functional, with spin. DFT starts from a learned potential's guess (PET-MAD or PET-OMat) where that lies near the starting structure, and from the starting structure too where the guess goes far. A few collinear magnetic orders are tried wherever a moment survives, and the relaxation keeps the starting symmetry unless such an order lowers it. All this is at 0 K, for perfectly ordered crystals, without zero-point energy, spin–orbit coupling, a Hubbard U or long-range dispersion forces."}, "structure": {"cell": {"a": 6.133}, "sites": [["Si", "4a", 0, 0, 0], ["As", "8c", 0.3846, 0.3846, 0.3846]], "relaxed_in": "revPBE", "starting_structure": "a calculated one from the Materials Project", "before_relaxation": {"space_group": "Pa-3", "cell": {"a": 6.104}, "sites": [["Si", "4a", 0, 0, 0], ["As", "8c", 0.3843, 0.3843, 0.3843]]}}, "values": {"volume_Å3_per_atom": 19.22, "density_g_per_cm3": 5.12, "formation_energy_eV_per_atom": 0.104, "band_gap_eV": 0.0, "magnetic_order": "none"}, "notes_on_the_results": {"notes": ["Relaxed SiAs₂: space group Pa-3, 12 atoms in the primitive cell, 19.22 Å³ per atom, 5.12 g/cm³", "Neighbours: Si has 6 As at 2.56 Å [SiAs₆ octahedron, angles 86 to 94°]. As has 1 As at 2.45 Å and 3 Si at 2.56 Å.", "Formation energy: 0.104 eV per atom, from Si (space group Fd-3m) and grey As (space group R-3m).", "Magnetism: no moments survive from a start with parallel spins.", "Band gap (revPBE): none, so it is a metal. Its electrons could fill whole bands, but these overlap the next by at least 0.86 eV. The density of states at the Fermi level, averaged over about 0.1 eV, is 0.18 per eV per atom."]}, "run_times": {"this_calculation": ["revPBE single point, 4 runs (12 atoms): from 5 s (54 k-points, spin-polarised) to 9 s (128 k-points, spin-polarised, light settings) on 4 vCPUs, summing to 29 s.", "revPBE relaxation (12 atoms, 250 k-points, 5 steps): 10 s on 4 vCPUs (AMD EPYC).", "revPBE single point with band energies (12 atoms, 250 k-points, bands at 69 k-points): 10 s on 4 vCPUs (AMD EPYC).", "Together these used 3.3 vCPU-minutes."]}}